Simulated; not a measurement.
{"formula": "KBr", "space_group": "Fm-3m", "property": "the electronic and static permittivities, Born charges and optical vibrations at Γ", "method": {"name": "the dielectric response, starting from the crystal as relaxed in PBE0", "program": "our DFT code", "run_in": "PBE0", "as_run": ["Our DFT code calculated the response to a field and the vibrations at Γ by perturbation theory in PBE0, for the relaxed crystal."], "by_quantity": ["birefringence: PBE0, of the electrons alone, at long wavelengths; in size", "refractive index: PBE0, of the electrons alone, at long wavelengths"], "in_general": "Perturbation theory gives the electronic permittivity and, except in most magnets, the Born charges. Where it can't take the ground state's functional, another stands in. Harmonic vibrations give the ions' part. Against measurements, r²SCAN's electronic permittivity was typically 5% off (HSE06's 2%), at worst 31% high or 66% low, and the top frequency 3%. Across 120 crystals, r²SCAN's static permittivity was typically 4% off below 20, and 21% above. Our DFT code gives the electrons' response and force constants. A repeat uses VASP. Our own scripts take slopes where runs give only forces or Berry phases, impose symmetry and sum rules, find the modes, and apply Gonze and Lee's formulas."}, "notes": ["Our DFT code calculated the response to a field and the vibrations at Γ by perturbation theory in PBE0, for the relaxed crystal."], "structure": {"cell": {"a": 6.661}, "sites": [["K", "4a", 0, 0, 0], ["Br", "4b", 0.5, 0.5, 0.5]], "relaxed_in": "PBE0", "starting_structure": "a measured one from the Crystallography Open Database"}, "values": {"electronic_permittivity": 2.39, "static_permittivity": 5.3, "refractive_index": 1.546, "birefringence": 0, "lowest_optical_vibration_at_Γ_in_cm⁻¹": 105, "highest_vibration_at_Γ_without_the_longitudinal_shift_in_cm⁻¹": 105, "highest_vibration_at_Γ_with_the_longitudinal_shift_in_cm⁻¹": 157}, "notes_on_the_results": {"notes": ["Electronic permittivity ε∞, with the ions held: 2.39. Well below the gap and above the vibrations, the mean gives a refractive index of 1.546.", "Born charges in e, as means over directions: K +1.13, Br −1.13.", "Static permittivity, with the ions free and the cell held: 5.31. The ions' part comes from the vibration at 105 cm⁻¹, whose kinetic energy is 67% K and 33% Br.", "Optical vibrations at Γ, without the longitudinal shift, in cm⁻¹: 105* (×3). Those marked * are infrared-active. With the field that a long polar wave brings, the highest frequency in any direction is 157 cm⁻¹."]}, "run_times": {"this_calculation": ["Our DFT code, PBE0 DFPT Γ-point phonons with their ground state (2 atoms, 5×5×5 k-mesh): 42 s on 16 vCPUs (Intel Xeon).", "Our DFT code, PBE0 single point (2 atoms, 3×3×3 k-mesh): 2 s on 16 vCPUs (Intel Xeon).", "Our DFT code, PBE0 DFPT permittivity and Born charges with their ground state, 2 runs (2 atoms): 4 s (3×3×3 k-mesh) and 31 s (5×5×5 k-mesh) on 16 vCPUs (Intel Xeon).", "Together these used 21 vCPU-minutes."]}}